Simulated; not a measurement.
{"formula": "Cu2FeSiS4", "space_group": "Pmn2_1", "property": "magnetic ground state among collinear orders", "method": {"name": "r²SCAN", "program": "dft", "known_error": "On insulators without a U in our tests, it told rightly whether a magnet has a net moment or is an antiferromagnet in 124 of 135, missed measured ordered moments by 0.4 μB on average, and gave an order to 9 of 22 that really have none."}, "notes": ["The moments are spins alone, and a site's is that within a sphere whose radius is about 0.4 of its atom's shortest bond.", "A label such as S1 counts that element's sites, in the structure's order."], "caution": "Some of these results are doubtful; see the notes after them.", "structure": {"cell": {"a": 7.388, "b": 6.343, "c": 6.106}, "sites": [["Cu", "4b", 0.2483, 0.1737, 0], ["Fe", "2a", 0, 0.3442, 0.4879], ["Si", "2a", 0, 0.6707, 0.9896], ["S", "2a", 0, 0.3523, 0.8717], ["S", "2a", 0, 0.6789, 0.3422], ["S", "4b", 0.2372, 0.832, 0.8726]], "relaxed_in": "r²SCAN", "starting_structure": "a calculated one from the Materials Project"}, "values": {"magnetic_order": "antiferromagnetic", "kind_of_order_is_decided_in_this_method": true, "net_moment_μB_per_formula_unit": 0.0, "site_moments_μB": {"Fe": [3.21, -3.21], "S1": [0.03, -0.03], "S2": [0.04, -0.04]}, "list_of_orders": [{"order": "the ground state's order (spins opposed in half of the Fe–Fe pairs at 5.18 Å, all at 6.11 Å, all at 6.34 Å and all at 7.39 Å)", "energy_meV_per_magnetic_atom": -7.6}, {"order": "spins opposed in half of the Fe–Fe pairs at 5.18 Å, all at 6.11 Å, none at 6.34 Å and all at 7.39 Å", "energy_meV_per_magnetic_atom": -6.3}, {"order": "spins opposed in half of the Fe–Fe pairs at 5.18 Å, none at 6.11 Å, all at 6.34 Å and all at 7.39 Å", "energy_meV_per_magnetic_atom": -5.5}, {"order": "spins opposed in half of the Fe–Fe pairs at 5.18 Å, all at 6.11 Å, all at 6.34 Å and none at 7.39 Å", "energy_meV_per_magnetic_atom": -4.5}, {"order": "spins opposed in all of the Fe–Fe pairs at 5.18 Å, none at 6.11 Å, all at 6.34 Å and none at 7.39 Å", "energy_meV_per_magnetic_atom": -1.2}, {"order": "parallel spins", "energy_meV_per_magnetic_atom": 0}]}, "measured": ["The measured magnetic order of its Fe atoms is antiferromagnetic, doubling all three axes, at 2 K, by neutron diffraction, on a powder (Messegee et al., “Multifunctional Cu2TSiS4 (T = Mn and Fe): Polar Semiconducting Antiferromagnets with Nonlinear Optical Property”).", "The measured ordered moment of its Fe atoms is 2.9 ± 0.1 μB, at 2 K, by neutron diffraction, on a powder (Messegee et al., Inorganic Chemistry, 2023).", "A real order can be non-collinear, or repeat over a longer distance than any of the few arrangements that are calculated.", "An ordered moment that is measured by neutrons includes the orbital part, and in an antiferromagnet is lowered by zero-point fluctuations of the spins, while a calculated one is the spin within a sphere."], "ground_state": {"method": "r²SCAN", "program": "dft", "energy_above_hull_meV_per_atom": 0}, "notes_on_the_results": {"notes": ["By their coarse meshes of k-points, the list's energies can be several meV off.", "Spins are opposed in half of the Fe–Fe pairs at 5.18 Å and in all at 6.11 Å. The spins form (111) layers 1.2 to 2.6 Å apart, two up and two down.", "This is the lowest state found from 11 collinear starts. The list's distances and energies, per Fe, are from rougher runs with fewer k-points, on the structure relaxed from parallel spins. With the full k-points, and relaxed only where that promised a gain, this state lies 7.2 meV per Fe below parallel spins. The list leaves out further states, from −3.7 up.", "Without a U, the gap in r²SCAN of a compound with moments on an open d shell can be several times too narrow."]}}